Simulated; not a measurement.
{"material": "Ag(001) on C-ended WC(0001) (tungsten carbide structure)", "family": "metal films on conducting carbides and nitrides", "design": {"metal": "Ag(001)", "substrate": "WC(0001):C"}, "interface": "Ag(001) on C-ended WC(0001) (tungsten carbide structure)", "metal_structure": "fcc", "model": "A clean film on a clean face, at 0 K. It is strained to a common cell with at least six of its atoms to a layer, and never to a smaller one or a multiple of that, even where the two lattices match, so it usually meets the face at many different sites. The work of adhesion is the work to part them, or twice the metal's surface energy if that is less. The contact angle follows from it by the Young–Dupré equation.", "method": "r²SCAN+rVV10 with PAW at 450 eV, in the DFT code. The learned potential PET-MAD searched for the face's reconstruction and the film's placing, and DFT relaxed the lowest that it found, with the ceramic's lower half held and the film's outer layers rigid. There is no dipole correction. Each material's crystal and surface energy, and an insulator's band edges, were calculated once beforehand, and aren't among this design's timed runs.", "check_against_measurements": {"summary": "The work of adhesion was compared with published wetting, mostly read at second hand (Samsonov 1980, Xiao 1996, Nicholas 1998, Frage 2002, and others). Nearly all is of liquid drops, whose works were divided by 0.78, the median ratio of the liquids' measured tensions to the calculated surface energies. Only six pairs on these crystals were scored, too few for a verdict. Changes between Ag, Cu, Co and Ni on TiN were 0.89 J/m² off, against 1.68 for predicting none. The one change of substrate was 2.7 J/m² off, against a single doubtful angle for Co on ZrN, so the least change is supported only for a change of metal. On TiN and TiC, Ag, Cu, Co and Sn came out 0.5 to 1.2 J/m² too high. Pairs that reacted in the laboratory or were disputed were left out, though some are allowed here, such as Co on TiC. The angle was not scored, and the height is unchecked. Those six are all on the rock salt structure. Two that were found later, Cu on Mo₂C and Ag on Ti₂SnC, were missed by 0.1 and 0.2 J/m². The second was calculated to wet fully, so its value is just twice silver's surface energy. The other structures are unchecked, as are films of Sb, Bi and compounds.", "properties": {"work of adhesion": {"bar": "missed, with an error in a change of 1.30 J/m² where at most 0.45 was allowed, on 4 independent changes where 8 were needed", "least_change_taken_as_resolved": "1.5 J/m²"}}}, "caution": "Some of these results are doubtful; see the notes after them.", "work_of_adhesion_J_per_m2": 2.59, "work_to_part_J_per_m2": 2.8, "work_to_part_before_sides_relax_J_per_m2": 3.29, "work_to_part_by_PET_MAD_J_per_m2": 2.74, "given_back_as_sides_relax_J_per_m2": {"film": 0.25, "ceramic": 0.24}, "contact_angle_degrees": 0, "metal_surface_energy_J_per_m2": 1.29, "ceramic_surface_energy_mean_of_both_faces_J_per_m2": 5.39, "first_layer_above_highest_ceramic_atom_angstrom": 1.69, "first_layer_to_nearest_ceramic_atom": {"Ag–W": {"least_angstrom": 2.84, "mean_angstrom": 2.9, "film_atoms": 11, "film_atoms_near_the_least": 11, "near_means_within_angstrom": 0.35}, "Ag–C": {"least_angstrom": 2.26, "mean_angstrom": 2.31, "film_atoms": 11, "film_atoms_near_the_least": 11, "near_means_within_angstrom": 0.35}}, "in_the_top_angstrom_of_a_cell_of_the_bare_face": "1 C", "area_angstrom2": 87.8, "film_principal_strains": [0.0087, -0.0471], "angle_as_laid_between_film_shortest_in_plane_bond_and_face_shortest_repeat_degrees": 13.9, "k_mesh": [3, 3, 1], "structure_relaxed_by_PET_MAD": {"cell_angstrom": [[-8.72, 0.0, 0.0], [2.907, -10.069, 0.0], [0.0, 0.0, 26.056]], "elements": ["W", "W", "W", "W", "W", "W", "W", "W", "W", "W", "W", "W", "C", "C", "C", "C", "C", "C", "C", "C", "C", "C", "C", "C", "W", "W", "W", "W", "W", "W", "W", "W", "W", "W", "W", "W", "C", "C", "C", "C", "C", "C", "C", "C", "C", "C", "C", "C", "W", "W", "W", "W", "W", "W", "W", "W", "W", "W", "W", "W", "C", "C", "C", "C", "C", "C", "C", "C", "C", "C", "C", "C", "Ag", "Ag", "Ag", "Ag", "Ag", "Ag", "Ag", "Ag", "Ag", "Ag", "Ag", "Ag", "Ag", "Ag", "Ag", "Ag", "Ag", "Ag", "Ag", "Ag", "Ag", "Ag", "Ag", "Ag", "Ag", "Ag", "Ag", "Ag", "Ag", "Ag", "Ag", "Ag", "Ag", "Ag", "Ag", "Ag", "Ag", "Ag", "Ag", "Ag", "Ag", "Ag", "Ag", "Ag"], "positions_angstrom": [[-4.36, -7.552, 5.5], [-5.814, -5.035, 5.5], [-7.267, -2.518, 5.5], [-1.454, -7.552, 5.5], [-2.907, -5.035, 5.5], [-4.36, -2.518, 5.5], [-5.814, -0.0, 5.5], [1.453, -7.552, 5.5], [-0.0, -5.035, 5.5], [-1.454, -2.518, 5.5], [-2.907, -0.0, 5.5], [-0.0, -0.0, 5.5], [-4.36, -5.874, 6.859], [-5.814, -3.357, 6.859], [-7.267, -0.839, 6.859], [-1.454, -5.874, 6.859], [-2.907, -3.357, 6.859], [-4.36, -0.839, 6.859], [-2.907, -8.391, 6.859], [1.453, -5.874, 6.859], [-0.0, -3.357, 6.859], [-1.454, -0.839, 6.859], [-0.0, -8.391, 6.859], [-5.814, -8.391, 6.859], [-4.36, -7.552, 8.296], [-5.813, -5.034, 8.296], [-7.267, -2.517, 8.296], [-1.453, -7.552, 8.296], [-2.907, -5.034, 8.296], [-4.36, -2.517, 8.296], [-5.813, 0.0, 8.296], [1.453, -7.552, 8.296], [0.0, -5.034, 8.296], [-1.453, -2.517, 8.296], [-2.907, 0.0, 8.296], [0.0, 0.0, 8.296], [-4.356, -5.869, 9.669], [-5.805, -3.356, 9.672], [-7.271, -0.843, 9.656], [-1.454, -5.866, 9.655], [-2.909, -3.355, 9.671], [-4.356, -0.842, 9.665], [-2.913, -8.391, 9.645], [1.464, -5.868, 9.657], [0.001, -3.352, 9.661], [-1.456, -0.84, 9.662], [0.004, -8.392, 9.653], [-5.813, -8.394, 9.659], [-4.357, -7.558, 11.194], [-5.803, -5.035, 11.209], [-7.265, -2.516, 11.202], [-1.455, -7.551, 11.164], [-2.895, -5.034, 11.204], [-4.356, -2.511, 11.203], [-5.816, 0.004, 11.178], [1.458, -7.558, 11.193], [0.005, -5.028, 11.187], [-1.448, -2.515, 11.185], [-2.904, 0.006, 11.196], [0.006, -0.002, 11.192], [-4.333, -5.882, 12.4], [-5.799, -3.357, 12.41], [-7.264, -0.838, 12.363], [-1.421, -5.891, 12.37], [-2.893, -3.348, 12.401], [-4.359, -0.811, 12.393], [-2.892, -8.388, 12.333], [1.461, -5.876, 12.366], [-0.007, -3.362, 12.382], [-1.457, -0.844, 12.382], [-0.009, -8.367, 12.369], [-5.824, -8.404, 12.384], [-4.785, -13.76, 14.27], [-8.535, -6.587, 14.116], [-5.794, -7.485, 14.334], [-6.412, -10.143, 14.226], [-7.354, -12.795, 14.132], [-8.343, -15.546, 14.188], [-9.207, -9.547, 14.162], [-10.093, -12.291, 14.143], [-2.33, -14.895, 14.189], [-11.821, -8.327, 14.412], [-3.836, -11.066, 14.408], [-3.037, -12.992, 16.391], [-3.908, -15.739, 16.369], [-4.104, -6.49, 16.392], [-4.869, -9.274, 16.441], [-5.68, -12.027, 16.385], [-6.508, -14.754, 16.294], [-7.566, -8.429, 16.327], [-8.302, -11.17, 16.325], [-9.128, -13.854, 16.342], [-10.13, -7.402, 16.358], [-10.886, -10.204, 16.417], [-4.753, -13.868, 18.518], [-8.452, -6.545, 18.518], [-5.81, -7.46, 18.518], [-6.602, -10.206, 18.518], [-7.395, -12.953, 18.518], [-8.188, -15.699, 18.518], [-9.245, -9.291, 18.518], [-10.038, -12.037, 18.518], [-2.11, -14.783, 18.518], [-11.887, -8.376, 18.518], [-3.96, -11.122, 18.518], [-3.035, -12.953, 20.556], [-3.828, -15.699, 20.556], [-4.092, -6.545, 20.556], [-4.885, -9.291, 20.556], [-5.678, -12.037, 20.556], [-6.47, -14.783, 20.556], [-7.527, -8.376, 20.556], [-8.32, -11.122, 20.556], [-9.113, -13.868, 20.556], [-10.17, -7.46, 20.556], [-10.962, -10.206, 20.556]]}, "structure_relaxed_by_DFT": {"cell_angstrom": [[-8.72, 0.0, 0.0], [2.907, -10.069, 0.0], [0.0, 0.0, 26.056]], "elements": ["W", "W", "W", "W", "W", "W", "W", "W", "W", "W", "W", "W", "C", "C", "C", "C", "C", "C", "C", "C", "C", "C", "C", "C", "W", "W", "W", "W", "W", "W", "W", "W", "W", "W", "W", "W", "C", "C", "C", "C", "C", "C", "C", "C", "C", "C", "C", "C", "W", "W", "W", "W", "W", "W", "W", "W", "W", "W", "W", "W", "C", "C", "C", "C", "C", "C", "C", "C", "C", "C", "C", "C", "Ag", "Ag", "Ag", "Ag", "Ag", "Ag", "Ag", "Ag", "Ag", "Ag", "Ag", "Ag", "Ag", "Ag", "Ag", "Ag", "Ag", "Ag", "Ag", "Ag", "Ag", "Ag", "Ag", "Ag", "Ag", "Ag", "Ag", "Ag", "Ag", "Ag", "Ag", "Ag", "Ag", "Ag", "Ag", "Ag", "Ag", "Ag", "Ag", "Ag", "Ag", "Ag", "Ag", "Ag"], "positions_angstrom": [[-4.36, -7.552, 5.5], [-5.814, -5.035, 5.5], [-7.267, -2.518, 5.5], [-1.454, -7.552, 5.5], [-2.907, -5.035, 5.5], [-4.36, -2.518, 5.5], [-5.814, -0.0, 5.5], [1.453, -7.552, 5.5], [-0.0, -5.035, 5.5], [-1.454, -2.518, 5.5], [-2.907, -0.0, 5.5], [-0.0, -0.0, 5.5], [-4.36, -5.874, 6.859], [-5.814, -3.357, 6.859], [-7.267, -0.839, 6.859], [-1.454, -5.874, 6.859], [-2.907, -3.357, 6.859], [-4.36, -0.839, 6.859], [-2.907, -8.391, 6.859], [1.453, -5.874, 6.859], [-0.0, -3.357, 6.859], [-1.454, -0.839, 6.859], [-0.0, -8.391, 6.859], [-5.814, -8.391, 6.859], [-4.36, -7.552, 8.296], [-5.813, -5.034, 8.296], [-7.267, -2.517, 8.296], [-1.453, -7.552, 8.296], [-2.907, -5.034, 8.296], [-4.36, -2.517, 8.296], [-5.813, 0.0, 8.296], [1.453, -7.552, 8.296], [0.0, -5.034, 8.296], [-1.453, -2.517, 8.296], [-2.907, 0.0, 8.296], [0.0, 0.0, 8.296], [-4.356, -5.872, 9.668], [-5.81, -3.354, 9.671], [-7.27, -0.84, 9.665], [-1.453, -5.871, 9.664], [-2.908, -3.357, 9.67], [-4.361, -0.838, 9.67], [-2.91, -8.391, 9.663], [1.458, -5.871, 9.666], [-0.001, -3.356, 9.666], [-1.459, -0.84, 9.666], [0.0, -8.39, 9.664], [-5.815, -8.391, 9.663], [-4.361, -7.549, 11.154], [-5.802, -5.028, 11.168], [-7.262, -2.52, 11.159], [-1.453, -7.55, 11.177], [-2.9, -5.031, 11.174], [-4.355, -2.517, 11.181], [-5.816, 0.0, 11.156], [1.455, -7.552, 11.153], [0.004, -5.034, 11.154], [-1.455, -2.519, 11.174], [-2.909, 0.002, 11.174], [-0.006, -0.001, 11.166], [-4.35, -5.876, 12.362], [-5.804, -3.354, 12.372], [-7.272, -0.842, 12.34], [-1.437, -5.886, 12.343], [-2.901, -3.357, 12.374], [-4.361, -0.831, 12.365], [-2.904, -8.386, 12.332], [1.471, -5.873, 12.341], [0.003, -3.358, 12.346], [-1.456, -0.846, 12.353], [-0.001, -8.38, 12.343], [-5.814, -8.4, 12.344], [-4.36, -12.603, 14.008], [-8.62, -5.112, 13.997], [-7.27, -7.499, 14.013], [-6.027, -10.138, 14.098], [-7.303, -12.709, 14.114], [-8.547, -15.329, 14.092], [-8.925, -9.808, 14.089], [-10.154, -12.435, 14.124], [-2.711, -15.024, 14.114], [-13.107, -7.6, 14.006], [-3.061, -10.011, 14.002], [-3.102, -13.08, 16.372], [-3.996, -15.866, 16.338], [-4.079, -6.511, 16.407], [-4.792, -9.255, 16.326], [-5.692, -12.019, 16.355], [-6.617, -14.803, 16.428], [-7.617, -8.572, 16.405], [-8.336, -11.27, 16.325], [-9.205, -13.892, 16.335], [-10.181, -7.519, 15.541], [-10.888, -10.266, 16.442], [-4.798, -13.928, 18.484], [-8.498, -6.605, 18.484], [-5.855, -7.52, 18.484], [-6.648, -10.266, 18.484], [-7.441, -13.013, 18.484], [-8.233, -15.759, 18.484], [-9.29, -9.351, 18.484], [-10.083, -12.097, 18.484], [-2.156, -14.843, 18.484], [-11.933, -8.436, 18.484], [-4.005, -11.182, 18.484], [-3.081, -13.013, 20.521], [-3.873, -15.759, 20.521], [-4.138, -6.605, 20.521], [-4.93, -9.351, 20.521], [-5.723, -12.097, 20.521], [-6.516, -14.843, 20.521], [-7.573, -8.436, 20.521], [-8.366, -11.182, 20.521], [-9.158, -13.928, 20.521], [-10.215, -7.52, 20.521], [-11.008, -10.266, 20.521]]}, "work_of_adhesion_is_capped": "The calculated work to part is larger than the metal's own work of cohesion, so the work of adhesion is the latter. The work to part is the interface's, and a margin of under about 0.1 J/m² doesn't settle which would break first.", "notes_on_the_results": {"warnings": ["The first layer's atoms have moved sideways against one another by 1.0 Å in rms, so that layer has turned or rearranged under the rest of the film, and the results are for that structure. In PET-MAD this placing takes 2.74 J/m² to part, against a median of 2.73 for all 16.", "Relaxed from where they part, the two sides would give 2.98 J/m². The work to part is less, since a side lies lower when it's relaxed as it was first made."]}, "run_times": ["search of a film's placings with PET-MAD (116 atoms): 68 s on 16 vCPUs (AMD EPYC).", "r²SCAN+rVV10 relaxation of a slab, 6 runs (44 to 116 atoms): 44 to 2,461 s each on 16 vCPUs (AMD EPYC)."]}